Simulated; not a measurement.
{"formula": "ScGaO3", "space_group": "P6_3/mmc", "property": "electronic permittivity and Born charges", "method": {"name": "HSE06 perturbation theory, with the ions held, on the structure from r²SCAN", "program": "dft", "known_error": "In our tests of HSE06 on 19 crystals without moments, the electronic permittivity was typically 2% from the measured one, and at worst 35% too low."}, "notes": ["The indices and the reflectance, at normal incidence, hold well below the gap and above the vibrations, and the polarisability is by Clausius and Mossotti's relation. A single permittivity is a mean over directions, and the single index and the reflectance follow from the mean electronic permittivity. The principal indices are listed lowest first, and the birefringence is their spread.", "Tensors have x along a and y in the plane of a and b, and a Born tensor is that of the atom at its site's listed position, with a row for each direction of the field. An element's sites are numbered in the structure's order.", "The structure's stability wasn't tested in HSE06.", "The remaining notes are on the crystal's structure and ground state.", "The gap in r²SCAN is typically 20 to 30% too narrow, by our tests."], "caution": "The crystal's structure or ground state is in some doubt; see the notes after the results.", "structure": {"cell": {"a": 3.286, "c": 11.755}, "sites": [["Sc", "2a", 0, 0, 0], ["Ga", "2c", "1/3", "2/3", 0.25], ["O", "2b", 0, 0, 0.25], ["O", "4f", "1/3", "2/3", 0.0841]], "relaxed_in": "r²SCAN", "starting_structure": "a calculated one from the Alexandria database"}, "values": {"electronic_permittivity": 3.83, "refractive_index": 1.96, "principal_refractive_indices": [1.929, 1.97, 1.97], "birefringence": 0.042, "reflectance_below_the_gap": 0.105, "electronic_polarisability_Å3_per_formula_unit": 6.37, "electronic_permittivity_tensor": [[3.88, 0, 0], [0, 3.88, 0], [0, 0, 3.72]], "born_charges_e": [{"site": "Sc", "mean": 3.77, "tensor": [[4.08, 0, 0], [0, 4.08, 0], [0, 0, 3.15]]}, {"site": "Ga", "mean": 3.14, "tensor": [[2.88, 0, 0], [0, 2.88, 0], [0, 0, 3.66]]}, {"site": "O1", "mean": -2.14, "tensor": [[-2.27, 0, 0], [0, -2.27, 0], [0, 0, -1.87]]}, {"site": "O2", "mean": -2.39, "tensor": [[-2.35, 0, 0], [0, -2.35, 0], [0, 0, -2.47]]}]}, "ground_state": {"method": "r²SCAN", "program": "dft", "energy_above_hull_meV_per_atom": 14, "magnetic_order": "none"}, "notes_on_the_results": {"notes": ["The remaining notes are on the crystal's structure and ground state.", "The crystal lies 14 meV per atom above another structure of this formula, one from the Materials Project in space group P6_3cm."]}, "run_times": {"this_property": ["HSE06 single point (10 atoms, 50 k-points): 9 s on 16 vCPUs (AMD EPYC).", "HSE06 DFPT permittivity and Born charges with their ground state (10 atoms, 50 k-points): 81 s on 16 vCPUs (AMD EPYC).", "Together these used 24 vCPU-minutes."]}}